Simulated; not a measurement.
{"formula": "Ca(NH2)2", "space_group": "P2_1/c", "property": "Seebeck coefficient against doping and temperature", "of": {"carriers": "holes"}, "method": {"name": "Boltzmann equation at a constant relaxation time, on r²SCAN's bands with spin–orbit coupling", "program": "The DFT code and BoltzTraP2 26.3.1", "known_error": "In our only tests with gaps over 1 eV in r²SCAN, on three oxides and TiCoSb, whose gaps reach 2.2 eV, it fell short of all 14 measured coefficients, typically by a third."}, "notes": ["BoltzTraP2 interpolated the bands from 471 k-points that symmetry leaves distinct, and misses further points near the edges by about 1 meV.", "Each mass is that of one parabolic band with as many holes and the same conductivity or Seebeck coefficient.", "The values without an axis are for grains of all orientations side by side. In so low a symmetry the axes are the conductivity's principal ones, which are found anew at each doping and temperature.", "While one sign of carrier conducts, the coefficient depends on how the relaxation time changes with energy, and not on its length. The second set of values has scattering in proportion to the density of states, which in doped crystals missed measurements by more, nearly always falling short, and sometimes had the wrong sign.", "Doping only moves the Fermi level in the static crystal's bands, which is crude at 10²¹ per cm³. Phonon drag and polarons are left out, and whether the crystal can be so doped or so heated isn't calculated.", "The remaining notes are on the crystal's structure and ground state.", "The gap in r²SCAN is typically 20 to 30% too narrow, by our tests."], "caution": "Some of these results are doubtful; see the notes after them.", "structure": {"cell": {"a": 6.344, "b": 7.196, "c": 6.263, "beta": 110.01}, "sites": [["Ca", "4e", 0.2501, 0.122, 0.0024], ["N", "4e", 0.0045, 0.643, 0.2778], ["N", "4e", 0.4729, 0.1144, 0.7512], ["H", "4e", 0.0396, 0.5922, 0.1415], ["H", "4e", 0.1266, 0.7407, 0.3429], ["H", "4e", 0.3909, 0.6838, 0.7603], ["H", "4e", 0.4279, 0.0275, 0.6139]], "relaxed_in": "r²SCAN", "starting_structure": "a calculated one from the Materials Project"}, "values": {"net_doping_per_cm3": [1e+18, 1e+19, 1e+20, 1e+21], "seebeck_coefficient_microvolt_per_K": {"300 K": [691, 493, 299, 136], "600 K": [786, 588, 391, 200], "900 K": [821, 622, 424, 226]}, "seebeck_coefficient_with_scattering_by_density_of_states_microvolt_per_K": {"300 K": [614, 416, 225, 74], "600 K": [730, 532, 336, 163], "900 K": [792, 594, 397, 210]}, "seebeck_coefficient_by_axis_microvolt_per_K": {"best conducting": {"300 K": [692, 494, 301, 138], "600 K": [790, 591, 394, 207], "900 K": [826, 628, 429, 231]}, "second": {"300 K": [697, 499, 306, 143], "600 K": [794, 596, 398, 204], "900 K": [824, 625, 427, 229]}, "third": {"300 K": [664, 466, 272, 96], "600 K": [736, 538, 340, 146], "900 K": [771, 573, 374, 177]}}, "conductivity_over_relaxation_time_1e18_per_ohm_m_s": {"300 K": [0.017, 0.17, 1.6, 15], "600 K": [0.014, 0.14, 1.4, 13], "900 K": [0.012, 0.12, 1.2, 12]}, "conductivity_over_relaxation_time_by_axis_1e18_per_ohm_m_s": {"best conducting": {"300 K": [0.022, 0.22, 2.2, 20], "600 K": [0.019, 0.19, 1.9, 18], "900 K": [0.017, 0.17, 1.7, 17]}, "second": {"300 K": [0.021, 0.21, 2.1, 20], "600 K": [0.019, 0.19, 1.9, 18], "900 K": [0.017, 0.17, 1.7, 16]}, "third": {"300 K": [0.0067, 0.067, 0.65, 5.0], "600 K": [0.0041, 0.041, 0.4, 3.3], "900 K": [0.0028, 0.028, 0.28, 2.4]}}, "fermi_level_below_the_valence_band_top_eV": {"300 K": [-0.14, -0.08, -0.02, 0.07], "600 K": [-0.34, -0.22, -0.1, 0.03], "900 K": [-0.57, -0.39, -0.21, -0.02]}, "conductivity_mass_in_electron_masses": {"300 K": [1.7, 1.7, 1.7, 1.9], "600 K": [2.0, 2.0, 2.0, 2.1], "900 K": [2.3, 2.3, 2.3, 2.4]}, "seebeck_mass_in_electron_masses": {"300 K": [4.6, 4.6, 4.7, 5.3], "600 K": [4.8, 4.8, 4.8, 4.8], "900 K": [4.2, 4.2, 4.2, 4.0]}, "highest_power_factor_over_relaxation_time_1e10_W_per_m_K2_s": {"300 K": 28, "600 K": 53, "900 K": 60}, "doping_at_that_power_factor_per_cm3": {"300 K": 1e+21, "600 K": 1e+21, "900 K": 1e+21}, "seebeck_coefficient_at_that_power_factor_microvolt_per_K": {"300 K": 136, "600 K": 200, "900 K": 226}, "gap_of_these_bands_eV": 3.21}, "ground_state": {"method": "r²SCAN", "program": "dft", "energy_above_hull_meV_per_atom": 0, "magnetic_order": "none"}, "notes_on_the_results": {"notes": ["The bands have a gap of 3.21 eV, against a gap of 3.21 eV without spin–orbit coupling.", "Within 0.3 eV of their top, the valence bands have maxima at the zone-boundary point k = (0.5, 0, −0.5) (one valley, shared by 2 bands). Here k is in the reciprocal axes of the conventional cell. Valleys with a barrier of under 15 meV between them count as one.", "The highest power factor is sought among the dopings of 10¹⁷ to 10²¹ per cm³ that give the coefficient the carriers' own sign, and leave the Fermi level within 0.5 eV of the gap. At 300, 600 and 900 K it is still rising at one of those limits."]}, "run_times": {"this_property": ["r²SCAN+SOC single point with band energies, 3 runs (28 atoms, 40 k-points): from 29 s (bands at 50 k-points) to 87 s (bands at 178 k-points) on 16 vCPUs (Intel Xeon), summing to 3.4 min.", "BoltzTraP2, band interpolation and Boltzmann transport (28 atoms, 10 bands, 471 irreducible k-points): 5 s on 4 vCPUs (AMD EPYC).", "BoltzTraP2, band interpolation and search for valleys (28 atoms, 10 bands, 471 irreducible k-points): 3 s on 4 vCPUs (AMD EPYC).", "Together these used 54 vCPU-minutes."]}}